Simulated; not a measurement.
{"formula": "Mg2CoCl6", "space_group": "P-31m", "property": "orbital make-up of the electronic states", "method": {"name": "r²SCAN+U+rVV10 (U = 2.3 eV on Co), with Löwdin's projections of the states", "program": "our DFT code", "known_error": "In our tests on eleven compounds of Cr to Ni, VASP's U, which acts on other orbitals than our DFT code's, gave the d states 1 to 9 points more of the valence edge, in one made the lowest empty state another band's, and moved the d states' centre up by up to 0.4 eV and the anion's p down by up to 0.6 in the five where those were compared, while another choice of orbitals often changes a share by 10 to 60% of itself."}, "notes": ["Our DFT code projects the states on free atoms' orbitals, made orthogonal by Löwdin's method, and our own script averages over energy, so counts and shares are approximate.", "A shell's centre is the mean energy of the middle 80% of its filled states, over all its element's atoms, and its marks are the means around their 10% and 90% points. Its count includes its share of the bonds, so a formally empty shell has one too.", "Energies are from the valence-band top, and states are counted down to −12 eV, or −17 for Cl 3p. A shell may have gaps between its marks, so its centre is a mean and needn't be a level. Weight in a distant band can pull a mark far out, and the centre too.", "The U lowers the filled states of the shell that it acts on and raises the empty ones, so these figures depend on its size.", "The shares of the highest filled and the lowest empty state are means over any states that are degenerate with them. Those within 0.3 eV can differ, since a flatter band nearby can outweigh that state.", "The rest of the states lies in shells that aren't named, such as most elements' outer s, or in no orbital, as between the atoms. Most metals' empty p shells aren't projected on, so their neighbours' counts and shares take in part of that weight.", "The remaining notes are on the crystal's structure and ground state.", "In our tests on five chlorides and bromides, the gap in r²SCAN with a U was up to 1.5 eV too narrow.", "r²SCAN+U+rVV10 can choose the wrong magnetic order, or give one to a crystal that really has none."], "caution": "The crystal's structure or ground state is in some doubt; see the notes after the results.", "structure": {"cell": {"a": 6.231, "c": 5.799}, "sites": [["Mg", "2c", "1/3", "2/3", 0], ["Co", "1a", 0, 0, 0], ["Cl", "6k", 0.3292, 0, 0.2341]], "relaxed_in": "r²SCAN+U+rVV10 (U = 2.3 eV on Co)", "starting_structure": "a calculated one from the Alexandria database"}, "values": {"filled_shells": {"Co 3d": {"electrons_per_atom": 7.2, "centre_eV": -2.65, "lower_mark_eV": -4.4, "upper_mark_eV": -0.3}, "Cl 3p": {"electrons_per_atom": 5.7, "centre_eV": -1.81, "lower_mark_eV": -3.5, "upper_mark_eV": -0.5}}, "shares_within_0.3_eV_of_the_valence_band_top_percent": {"Cl 3p": 72, "Co 3d": 27, "the rest": 1}, "shares_within_0.3_eV_of_the_conduction_band_bottom_percent": {"Co 3d": 95, "Cl 3p": 3, "the rest": 2}, "shares_of_the_highest_filled_state_percent": {"Cl 3p": 83, "Co 3d": 16, "the rest": 1}, "shares_of_the_lowest_empty_state_percent": {"Co 3d": 96, "Cl 3p": 1, "the rest": 3}}, "ground_state": {"method": "r²SCAN+U+rVV10", "program": "our DFT code", "energy_above_hull_meV_per_atom": 2, "magnetic_order": "antiferromagnetic"}, "notes_on_the_results": {"notes": ["The remaining notes are on the crystal's structure and ground state.", "The electrons with a U may settle in several states, and this is the lowest that a search found in this cell."]}, "run_times": {"this_property": ["Our DFT code, r²SCAN+U+rVV10 single point with density of states (18 atoms, 75 k-points, 605-point k-mesh for the density of states, spin-polarised): 15 s on 16 vCPUs (AMD EPYC)."]}}